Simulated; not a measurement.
{"formula": "MgZnV2O6", "space_group": "Cm", "property": "orbital make-up of the electronic states", "method": {"name": "r²SCAN+U (U = 1 eV on V), with Löwdin's projections of the states", "program": "our DFT code", "known_error": "In our tests on eleven compounds of Cr to Ni, VASP's U, which acts on other orbitals than our DFT code's, gave the d states 1 to 9 points more of the valence edge, in one made the lowest empty state another band's, and moved the d states' centre up by up to 0.4 eV and the anion's p down by up to 0.6 in the five where those were compared, while another choice of orbitals often changes a share by 10 to 60% of itself."}, "notes": ["Our DFT code projects the states on free atoms' orbitals, made orthogonal by Löwdin's method, and our own script averages over energy, so counts and shares are approximate.", "A shell's centre is the mean energy of the middle 80% of its filled states, over all its element's atoms, and its marks are the means around their 10% and 90% points. Its count includes its share of the bonds, so a formally empty shell has one too.", "What a shell has below the lowest energy that is counted, as in the 2s bands of N, O and F, is left out, so its count can be short.", "In our tests against measurement (in arXiv:1505.05245 and arXiv:2007.11150), r²SCAN put the d states of Zn and Cd 1.6 to 3.2 eV too high.", "Energies are from the valence-band top, and states are counted down to −12 eV, or −17 for Zn 3d. A shell may have gaps between its marks, so its centre is a mean and needn't be a level. Weight in a distant band can pull a mark far out, and the centre too.", "The U lowers the filled states of the shell that it acts on and raises the empty ones, so these figures depend on its size.", "The shares of the highest filled and the lowest empty state are means over any states that are degenerate with them. Those within 0.3 eV can differ, since a flatter band nearby can outweigh that state.", "The rest of the states lies in shells that aren't named, such as most elements' outer s, or in no orbital, as between the atoms. Most metals' empty p shells aren't projected on, so their neighbours' counts and shares take in part of that weight.", "The remaining notes are on the crystal's structure and ground state.", "r²SCAN+U can choose the wrong magnetic order, or give one to a crystal that really has none.", "A U can give moments to a compound with one d electron that really has none, as it does the metal SrVO₃, and VO₂, whose ions really pair."], "caution": "The crystal's structure or ground state is in some doubt; see the notes after the results.", "structure": {"cell": {"a": 10.297, "b": 3.754, "c": 6.924, "beta": 101.51}, "sites": [["Mg", "2a", 0, 0, 0], ["Zn", "2a", 0.2764, 0, 0.7644], ["V", "2a", 0.347, 0, 0.2257], ["V", "2a", 0.9417, 0, 0.5611], ["O", "2a", 0.0836, 0, 0.7353], ["O", "2a", 0.1847, 0, 0.1549], ["O", "2a", 0.4026, 0, 0.5068], ["O", "2a", 0.4297, 0, 0.0056], ["O", "2a", 0.8165, 0, 0.7155], ["O", "2a", 0.9097, 0, 0.2721]], "relaxed_in": "r²SCAN+U (U = 1 eV on V)", "starting_structure": "a calculated one from the Materials Project"}, "values": {"filled_shells": {"Zn 3d": {"electrons_per_atom": 9.9, "centre_eV": -5.8, "lower_mark_eV": -6.8, "upper_mark_eV": -3.5}, "V 3d": {"electrons_per_atom": 3.0, "centre_eV": -3.78, "lower_mark_eV": -6.3, "upper_mark_eV": -0.3}, "O 2p": {"electrons_per_atom": 5.1, "centre_eV": -4.19, "lower_mark_eV": -6.4, "upper_mark_eV": -2.4}}, "shares_within_0.3_eV_of_the_valence_band_top_percent": {"V 3d": 75, "O 2p": 20, "the rest": 4}, "shares_within_0.3_eV_of_the_conduction_band_bottom_percent": {"V 3d": 76, "O 2p": 19, "the rest": 5}, "shares_of_the_highest_filled_state_percent": {"V 3d": 71, "O 2p": 24, "Zn 3d": 1, "the rest": 4}, "shares_of_the_lowest_empty_state_percent": {"V 3d": 77, "O 2p": 18, "the rest": 5}, "other_spins_edge_below_the_valence_band_top_eV": 1.56, "other_spins_edge_above_the_conduction_band_bottom_eV": 0.72, "top_and_bottom_have_opposite_spins": false}, "ground_state": {"method": "r²SCAN+U", "program": "our DFT code", "energy_above_hull_meV_per_atom": 59, "magnetic_order": "ferromagnetic", "kind_of_order_is_decided_in_this_method": false}, "notes_on_the_results": {"notes": ["The remaining notes are on the crystal's structure and ground state.", "Learned potentials relaxed some other structures of this formula and put them higher, and DFT didn't calculate them, so one may still be lower.", "The magnetic order is undecided, since the lowest states are too close to rank with confidence.", "The electrons with a U may settle in several states, and this is the lowest that a search found in this cell."]}, "run_times": {"this_property": ["Our DFT code, r²SCAN+U single point with density of states (10 atoms, 196 k-points, 2,048-point k-mesh for the density of states, spin-polarised): 87 s on 16 vCPUs (AMD EPYC)."]}}